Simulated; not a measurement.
{"material": "monolayer SnS on Rh(110)", "family": "contacts to monolayer semiconductors", "design": {"channel": "SnS", "contact": "Rh", "face": "(110)"}, "system": "monolayer SnS on Rh(110)", "channel": "SnS", "contact": "Rh", "contact_structure": "fcc", "contact_face": "(110)", "method": "One unstrained sheet on a slab of the contact, relaxed in r²SCAN+rVV10 by our DFT code, with 0.1 eV of Gaussian smearing, from a structure that the learned potential PET-MAD had chosen and relaxed. The Fermi level and the electrostatic potential are from r²SCAN+rVV10 single points in our DFT code. The work of separation is from r²SCAN+rVV10 single points on the whole and its two parts, in our DFT code. The free sheet's HSE06 band edges, from our DFT code, with corrections for spin–orbit coupling and the k-mesh from r²SCAN+rVV10 in VASP 6.6.1 (our patched build), are placed by the electrostatic potential at the sheet's innermost atoms. The values are the cells' weighted mean. The sheet can shift the work function even of this contact's underside, so that is taken from a single point on each bare slab, with the contact's atoms left in place, in r²SCAN+rVV10 in our DFT code. The change in the vacuum level is counted from that bare underside too, so it includes any change that the sheet makes by moving the contact's top atoms.", "check_against_measurements": {"summary": "Against published spectra of 18 monolayers on clean conductors (such as those of Bruix et al.), hole barriers were 0.20 eV off (root mean square, and 0.64 at worst), and the change from one channel to another 0.13 eV off, while three monolayer transistors' electron barriers (Xing et al. and Liu et al.) were 0.16 to 0.63 eV under the calculated ones. The change from one contact to another is much less sure: in those spectra it was 0.23 eV off, no better than predicting no change (0.20), and in devices, mostly of thicker flakes that were calculated as one sheet, it was 0.34 eV off against 0.42, a gain that rests on one laboratory's series, with only 5 of 14 large calculated changes measured at half their size or more. One more measured contact gave no result, as its relaxation didn't settle. A later comparison, with one spectrum each of MoSSe, WSSe, PtTe₂, phosphorene, arsenene and PbI₂ (such as that of Sakano et al.), was worse: their hole barriers were 0.38 eV off (0.73 for phosphorene), and a change of channel 0.41 eV, against 0.73 for predicting none. Beyond those, only the dichalcogenides of Mo and W, PtSe₂, InSe and GaSe were compared. The other properties, the metallic compounds and most of the other contacts weren't.", "properties": {"electron barrier": {"bar": "missed, with an error of 0.23 eV in a change of contact in spectra, against 0.20 for predicting no change, though it met the bar in devices and, over all the spectra, for a change of channel", "least_change_taken_as_resolved": "0.45 eV"}, "hole barrier": {"bar": "missed, with an error of 0.23 eV in a change of contact in spectra, against 0.20 for predicting no change, though it met the bar in devices and, over all the spectra, for a change of channel", "least_change_taken_as_resolved": "0.45 eV"}}, "failed": {"a barrier's change between two contacts, against spectra": "an error in a change of 0.23 eV, against a bar of 0.40 and 0.20 for predicting no change, though it beat that against devices"}}, "limits": "This is an ideal, clean and static contact to an undoped sheet, unlike a metal that is evaporated straight onto one. The free sheet's edges are moved rigidly, which leaves out the contact's screening of the gap and the mixing of their states. Barriers read from transistors can be far lower. Only pure Fe, Co and Ni have spin, and no charge density wave is looked for, though a contact's free top layer can relax into one. A thin slab's work function and the change in its vacuum level swing with its thickness, and the sheet can settle differently on each slab. Here the two slabs' changes are 0.25 eV apart (5.4% of the work function).", "caution": "Some of these results are doubtful; see the notes after them.", "definitions": "The electron barrier is the sheet's conduction edge less the Fermi level, and the hole barrier the Fermi level less its valence edge. The spacing is between the two facing planes of atoms. Each element of the sheet's lower face counts as a plane of its own, and the spacing is to the mean height of whichever lies lower. The work of separation parts the two without letting either relax.", "free_sheet": {"structure": "puckered", "lattice_A": [3.959, 4.351], "ionisation_energy_eV": 5.134, "electron_affinity_eV": 2.996}, "values": {"electron_barrier_eV": 0.751, "hole_barrier_eV": 1.387, "work_function_of_slab_underside_eV": 4.608, "vacuum_level_change_on_adding_sheet_eV": -0.5, "rigid_work_of_separation_J_per_m2": 3.524, "spacing_between_outer_planes_A": 1.607}, "cells": [{"contact_thickness": "6 planes", "contact_strains": [0.0243, -0.0052], "area_A2": 103.35, "weight": 0.5, "values": {"electron_barrier_eV": 0.804, "hole_barrier_eV": 1.334, "work_function_of_slab_underside_eV": 4.517, "vacuum_level_change_on_adding_sheet_eV": -0.375, "rigid_work_of_separation_J_per_m2": 3.373, "spacing_between_outer_planes_A": 1.635}, "largest_force_eV_per_A": 0.017, "structure_from_learned_potential": {"cell_A": [[7.919, 4.351, 0.0], [-7.919, 8.701, 0.0], [0.0, 0.0, 26.406]], "symbols": ["Sn", "Sn", "S", "S", "Sn", "Sn", "S", "S", "Sn", "Sn", "S", "S", "Sn", "Sn", "S", "S", "Sn", "Sn", "S", "S", "Sn", "Sn", "S", "S", "Rh", "Rh", "Rh", "Rh", "Rh", "Rh", "Rh", "Rh", "Rh", "Rh", "Rh", "Rh", "Rh", "Rh", "Rh", "Rh", "Rh", "Rh", "Rh", "Rh", "Rh", "Rh", "Rh", "Rh", "Rh", "Rh", "Rh", "Rh", "Rh", "Rh", "Rh", "Rh", "Rh", "Rh", "Rh", "Rh", "Rh", "Rh", "Rh", "Rh", "Rh", "Rh", "Rh", "Rh", "Rh", "Rh", "Rh", "Rh", "Rh", "Rh", "Rh", "Rh", "Rh", "Rh", "Rh", "Rh", "Rh", "Rh", "Rh", "Rh"], "positions_A": [[-1.653, 9.385, 15.653], [0.313, 12.049, 18.061], [-1.696, 10.295, 17.983], [0.688, 11.663, 15.548], [-1.598, 14.026, 15.049], [0.416, 15.898, 17.888], [-1.448, 13.964, 17.569], [0.068, 16.242, 15.198], [1.641, 5.38, 15.126], [4.026, 6.998, 18.297], [1.5, 5.475, 17.668], [3.892, 7.169, 15.676], [2.776, 9.449, 15.646], [4.139, 10.711, 19.319], [2.397, 9.246, 18.113], [5.587, 11.448, 17.251], [2.622, 13.448, 14.962], [4.216, 16.223, 17.717], [2.48, 14.254, 17.422], [4.628, 16.355, 15.092], [5.468, 10.6, 14.834], [7.492, 10.907, 18.948], [5.921, 8.849, 19.406], [8.361, 12.369, 15.39], [0.139, -0.137, 13.601], [1.456, 2.248, 13.565], [-1.397, 4.212, 13.623], [-4.768, 6.53, 13.535], [3.27, 4.263, 13.538], [-0.072, 6.589, 13.64], [-3.105, 8.635, 13.643], [4.684, 6.596, 13.569], [1.517, 8.707, 13.466], [-1.735, 10.984, 13.593], [0.765, 10.851, 12.163], [-5.53, 8.704, 12.159], [-0.797, 2.138, 12.163], [-3.963, 4.354, 12.19], [3.938, 2.147, 12.166], [0.813, 4.382, 12.168], [-2.359, 6.508, 12.127], [5.547, 4.37, 12.147], [2.386, 6.522, 12.196], [-0.831, 8.747, 12.187], [1.584, 8.701, 10.914], [-4.751, 6.526, 10.914], [0.0, 13.052, 10.914], [4.751, 6.526, 10.914], [-3.168, 8.701, 10.914], [1.584, 2.175, 10.914], [-1.584, 4.351, 10.914], [-1.584, 10.877, 10.914], [3.168, 4.351, 10.914], [0.0, 6.526, 10.914], [2.376, 6.526, 9.537], [3.959, 8.701, 9.537], [0.792, 10.877, 9.537], [5.543, 4.351, 9.537], [-2.376, 6.526, 9.537], [-5.543, 8.701, 9.537], [-0.792, 2.175, 9.537], [-0.792, 8.701, 9.537], [-3.959, 10.877, 9.537], [0.792, 4.351, 9.537], [3.168, 4.351, 8.171], [4.751, 6.526, 8.171], [1.584, 8.701, 8.171], [-1.584, 10.877, 8.171], [-1.584, 4.351, 8.171], [-4.751, 6.526, 8.171], [0.0, 0.0, 8.171], [0.0, 6.526, 8.171], [-3.168, 8.701, 8.171], [1.584, 2.175, 8.171], [3.959, 2.175, 7.0], [5.543, 4.351, 7.0], [2.376, 6.526, 7.0], [-0.792, 8.701, 7.0], [-0.792, 2.175, 7.0], [3.959, 8.701, 7.0], [0.792, 10.877, 7.0], [0.792, 4.351, 7.0], [-2.376, 6.526, 7.0], [-5.543, 8.701, 7.0]]}, "structure_after_dft": {"cell_A": [[7.919, 4.351, 0.0], [-7.919, 8.701, 0.0], [0.0, 0.0, 26.406]], "symbols": ["Sn", "Sn", "S", "S", "Sn", "Sn", "S", "S", "Sn", "Sn", "S", "S", "Sn", "Sn", "S", "S", "Sn", "Sn", "S", "S", "Sn", "Sn", "S", "S", "Rh", "Rh", "Rh", "Rh", "Rh", "Rh", "Rh", "Rh", "Rh", "Rh", "Rh", "Rh", "Rh", "Rh", "Rh", "Rh", "Rh", "Rh", "Rh", "Rh", "Rh", "Rh", "Rh", "Rh", "Rh", "Rh", "Rh", "Rh", "Rh", "Rh", "Rh", "Rh", "Rh", "Rh", "Rh", "Rh", "Rh", "Rh", "Rh", "Rh", "Rh", "Rh", "Rh", "Rh", "Rh", "Rh", "Rh", "Rh", "Rh", "Rh", "Rh", "Rh", "Rh", "Rh", "Rh", "Rh", "Rh", "Rh", "Rh", "Rh"], "positions_A": [[-1.627, 9.398, 15.594], [0.202, 12.116, 18.113], [-1.714, 10.324, 17.946], [0.731, 11.76, 15.622], [-1.622, 14.027, 15.016], [0.432, 15.91, 17.905], [-1.504, 14.047, 17.547], [0.087, 16.276, 15.198], [1.642, 5.344, 15.12], [4.094, 7.024, 18.285], [1.527, 5.47, 17.656], [3.908, 7.246, 15.691], [2.727, 9.504, 15.638], [4.171, 10.694, 19.288], [2.374, 9.302, 18.102], [5.609, 11.478, 17.226], [2.629, 13.445, 14.952], [4.175, 16.214, 17.69], [2.498, 14.257, 17.389], [4.658, 16.356, 15.077], [5.484, 10.635, 14.815], [7.521, 10.918, 18.908], [5.97, 8.814, 19.285], [8.364, 12.337, 15.402], [0.118, -0.148, 13.599], [1.474, 2.237, 13.546], [-1.419, 4.25, 13.59], [-4.726, 6.489, 13.499], [3.267, 4.278, 13.527], [-0.021, 6.587, 13.601], [-3.119, 8.645, 13.61], [4.682, 6.608, 13.553], [1.504, 8.722, 13.459], [-1.729, 10.961, 13.554], [0.768, 10.863, 12.172], [-5.545, 8.69, 12.176], [-0.792, 2.154, 12.175], [-3.955, 4.348, 12.186], [3.94, 2.155, 12.171], [0.813, 4.37, 12.175], [-2.358, 6.51, 12.139], [5.541, 4.362, 12.147], [2.391, 6.523, 12.196], [-0.822, 8.737, 12.17], [1.584, 8.701, 10.91], [-4.751, 6.526, 10.91], [0.0, 13.052, 10.91], [4.751, 6.526, 10.91], [-3.168, 8.701, 10.91], [1.584, 2.175, 10.91], [-1.584, 4.351, 10.91], [-1.584, 10.877, 10.91], [3.168, 4.351, 10.91], [0.0, 6.526, 10.91], [2.376, 6.526, 9.546], [3.959, 8.701, 9.546], [0.792, 10.877, 9.546], [5.543, 4.351, 9.546], [-2.376, 6.526, 9.546], [-5.543, 8.701, 9.546], [-0.792, 2.175, 9.546], [-0.792, 8.701, 9.546], [-3.959, 10.877, 9.546], [0.792, 4.351, 9.546], [3.168, 4.351, 8.193], [4.751, 6.526, 8.193], [1.584, 8.701, 8.193], [-1.584, 10.877, 8.193], [-1.584, 4.351, 8.193], [-4.751, 6.526, 8.193], [0.0, 0.0, 8.193], [0.0, 6.526, 8.193], [-3.168, 8.701, 8.193], [1.584, 2.175, 8.193], [3.959, 2.175, 7.016], [5.543, 4.351, 7.016], [2.376, 6.526, 7.016], [-0.792, 8.701, 7.016], [-0.792, 2.175, 7.016], [3.959, 8.701, 7.016], [0.792, 10.877, 7.016], [0.792, 4.351, 7.016], [-2.376, 6.526, 7.016], [-5.543, 8.701, 7.016]]}}, {"contact_thickness": "7 planes", "contact_strains": [0.0243, -0.0052], "area_A2": 103.35, "weight": 0.5, "values": {"electron_barrier_eV": 0.698, "hole_barrier_eV": 1.44, "work_function_of_slab_underside_eV": 4.699, "vacuum_level_change_on_adding_sheet_eV": -0.626, "rigid_work_of_separation_J_per_m2": 3.676, "spacing_between_outer_planes_A": 1.578}, "largest_force_eV_per_A": 0.032, "structure_from_learned_potential": {"cell_A": [[7.919, 4.351, 0.0], [-7.919, 8.701, 0.0], [0.0, 0.0, 27.743]], "symbols": ["Sn", "Sn", "S", "S", "Sn", "Sn", "S", "S", "Sn", "Sn", "S", "S", "Sn", "Sn", "S", "S", "Sn", "Sn", "S", "S", "Sn", "Sn", "S", "S", "Rh", "Rh", "Rh", "Rh", "Rh", "Rh", "Rh", "Rh", "Rh", "Rh", "Rh", "Rh", "Rh", "Rh", "Rh", "Rh", "Rh", "Rh", "Rh", "Rh", "Rh", "Rh", "Rh", "Rh", "Rh", "Rh", "Rh", "Rh", "Rh", "Rh", "Rh", "Rh", "Rh", "Rh", "Rh", "Rh", "Rh", "Rh", "Rh", "Rh", "Rh", "Rh", "Rh", "Rh", "Rh", "Rh", "Rh", "Rh", "Rh", "Rh", "Rh", "Rh", "Rh", "Rh", "Rh", "Rh", "Rh", "Rh", "Rh", "Rh", "Rh", "Rh", "Rh", "Rh", "Rh", "Rh", "Rh", "Rh", "Rh", "Rh"], "positions_A": [[3.17, 7.598, 16.372], [5.015, 9.416, 19.208], [3.158, 7.454, 18.908], [4.83, 9.742, 16.507], [2.023, 12.544, 16.194], [4.258, 13.328, 19.731], [2.877, 10.955, 20.304], [4.832, 14.471, 17.184], [6.824, 3.25, 17.051], [8.908, 3.94, 20.743], [7.0, 2.694, 19.544], [9.783, 4.893, 18.524], [7.354, 6.861, 16.227], [8.661, 9.57, 19.039], [7.1, 7.477, 18.64], [9.308, 9.893, 16.459], [6.432, 12.121, 16.316], [8.617, 13.539, 19.409], [6.278, 11.924, 18.851], [8.421, 13.956, 16.839], [10.633, 7.082, 17.153], [12.693, 9.821, 19.387], [10.696, 8.047, 19.45], [12.68, 9.276, 16.829], [-0.153, 0.052, 14.953], [1.649, 2.089, 14.931], [-1.702, 4.438, 14.907], [-4.547, 6.392, 14.983], [3.032, 4.448, 15.144], [0.089, 6.448, 14.867], [-3.482, 8.924, 15.24], [4.967, 6.368, 15.062], [1.491, 8.802, 14.921], [-1.677, 10.785, 14.778], [0.772, 10.9, 13.537], [-5.518, 8.679, 13.481], [-0.791, 2.194, 13.464], [-3.961, 4.314, 13.514], [3.939, 2.227, 13.543], [0.82, 4.324, 13.53], [-2.365, 6.568, 13.506], [5.494, 4.313, 13.502], [2.385, 6.532, 13.511], [-0.783, 8.69, 13.523], [1.584, 8.701, 12.221], [-4.751, 6.526, 12.221], [0.0, 13.052, 12.221], [4.751, 6.526, 12.221], [-3.168, 8.701, 12.221], [1.584, 2.175, 12.221], [-1.584, 4.351, 12.221], [-1.584, 10.877, 12.221], [3.168, 4.351, 12.221], [0.0, 6.526, 12.221], [2.376, 6.526, 10.896], [3.959, 8.701, 10.896], [0.792, 10.877, 10.896], [5.543, 4.351, 10.896], [-2.376, 6.526, 10.896], [-5.543, 8.701, 10.896], [-0.792, 2.175, 10.896], [-0.792, 8.701, 10.896], [-3.959, 10.877, 10.896], [0.792, 4.351, 10.896], [3.168, 4.351, 9.546], [4.751, 6.526, 9.546], [1.584, 8.701, 9.546], [-1.584, 10.877, 9.546], [-1.584, 4.351, 9.546], [-4.751, 6.526, 9.546], [0.0, 0.0, 9.546], [0.0, 6.526, 9.546], [-3.168, 8.701, 9.546], [1.584, 2.175, 9.546], [3.959, 2.175, 8.198], [5.543, 4.351, 8.198], [2.376, 6.526, 8.198], [-0.792, 8.701, 8.198], [-0.792, 2.175, 8.198], [3.959, 8.701, 8.198], [0.792, 10.877, 8.198], [0.792, 4.351, 8.198], [-2.376, 6.526, 8.198], [-5.543, 8.701, 8.198], [-3.168, 8.701, 7.0], [-1.584, 10.877, 7.0], [3.168, 4.351, 7.0], [0.0, 6.526, 7.0], [-7.919, 8.701, 7.0], [4.751, 6.526, 7.0], [1.584, 8.701, 7.0], [1.584, 2.175, 7.0], [-1.584, 4.351, 7.0], [-4.751, 6.526, 7.0]]}, "structure_after_dft": {"cell_A": [[7.919, 4.351, 0.0], [-7.919, 8.701, 0.0], [0.0, 0.0, 27.743]], "symbols": ["Sn", "Sn", "S", "S", "Sn", "Sn", "S", "S", "Sn", "Sn", "S", "S", "Sn", "Sn", "S", "S", "Sn", "Sn", "S", "S", "Sn", "Sn", "S", "S", "Rh", "Rh", "Rh", "Rh", "Rh", "Rh", "Rh", "Rh", "Rh", "Rh", "Rh", "Rh", "Rh", "Rh", "Rh", "Rh", "Rh", "Rh", "Rh", "Rh", "Rh", "Rh", "Rh", "Rh", "Rh", "Rh", "Rh", "Rh", "Rh", "Rh", "Rh", "Rh", "Rh", "Rh", "Rh", "Rh", "Rh", "Rh", "Rh", "Rh", "Rh", "Rh", "Rh", "Rh", "Rh", "Rh", "Rh", "Rh", "Rh", "Rh", "Rh", "Rh", "Rh", "Rh", "Rh", "Rh", "Rh", "Rh", "Rh", "Rh", "Rh", "Rh", "Rh", "Rh", "Rh", "Rh", "Rh", "Rh", "Rh", "Rh"], "positions_A": [[3.153, 7.64, 16.275], [5.029, 9.288, 19.204], [3.063, 7.508, 18.842], [4.88, 9.782, 16.526], [2.211, 12.652, 16.099], [4.297, 13.058, 20.238], [2.816, 10.909, 20.579], [5.075, 14.508, 16.728], [7.106, 3.263, 17.037], [8.898, 4.074, 20.656], [7.023, 2.768, 19.511], [10.274, 4.784, 18.526], [7.35, 6.836, 16.181], [8.65, 9.508, 18.91], [7.086, 7.407, 18.616], [9.373, 9.884, 16.404], [6.488, 12.026, 16.48], [8.666, 13.528, 19.568], [6.225, 11.959, 19.028], [8.445, 13.917, 16.995], [10.802, 7.015, 17.06], [12.577, 9.828, 19.326], [10.68, 8.023, 19.362], [12.742, 9.249, 16.775], [-0.04, 0.026, 14.899], [1.649, 2.131, 14.914], [-1.678, 4.437, 14.899], [-4.564, 6.355, 14.972], [3.072, 4.436, 15.101], [0.078, 6.463, 14.869], [-3.229, 8.721, 14.969], [4.947, 6.386, 15.029], [1.401, 8.85, 14.976], [-1.686, 10.872, 14.816], [0.787, 10.891, 13.521], [-5.517, 8.706, 13.468], [-0.794, 2.174, 13.47], [-3.946, 4.316, 13.5], [3.933, 2.208, 13.512], [0.821, 4.338, 13.531], [-2.373, 6.544, 13.503], [5.505, 4.335, 13.489], [2.369, 6.531, 13.506], [-0.793, 8.693, 13.521], [1.584, 8.701, 12.212], [-4.751, 6.526, 12.212], [0.0, 13.052, 12.212], [4.751, 6.526, 12.212], [-3.168, 8.701, 12.212], [1.584, 2.175, 12.212], [-1.584, 4.351, 12.212], [-1.584, 10.877, 12.212], [3.168, 4.351, 12.212], [0.0, 6.526, 12.212], [2.376, 6.526, 10.9], [3.959, 8.701, 10.9], [0.792, 10.877, 10.9], [5.543, 4.351, 10.9], [-2.376, 6.526, 10.9], [-5.543, 8.701, 10.9], [-0.792, 2.175, 10.9], [-0.792, 8.701, 10.9], [-3.959, 10.877, 10.9], [0.792, 4.351, 10.9], [3.168, 4.351, 9.553], [4.751, 6.526, 9.553], [1.584, 8.701, 9.553], [-1.584, 10.877, 9.553], [-1.584, 4.351, 9.553], [-4.751, 6.526, 9.553], [0.0, 0.0, 9.553], [0.0, 6.526, 9.553], [-3.168, 8.701, 9.553], [1.584, 2.175, 9.553], [3.959, 2.175, 8.22], [5.543, 4.351, 8.22], [2.376, 6.526, 8.22], [-0.792, 8.701, 8.22], [-0.792, 2.175, 8.22], [3.959, 8.701, 8.22], [0.792, 10.877, 8.22], [0.792, 4.351, 8.22], [-2.376, 6.526, 8.22], [-5.543, 8.701, 8.22], [-3.168, 8.701, 7.018], [-1.584, 10.877, 7.018], [3.168, 4.351, 7.018], [0.0, 6.526, 7.018], [-7.919, 8.701, 7.018], [4.751, 6.526, 7.018], [1.584, 8.701, 7.018], [1.584, 2.175, 7.018], [-1.584, 4.351, 7.018], [-4.751, 6.526, 7.018]]}}], "notes_on_the_results": {"notes": ["in the first cell, the atoms of the sheet's lowest plane lie from 1.26 to 2.08 Å over the contact's top plane, and the barriers are means over places that differ by up to 0.25 eV", "in the second cell, the atoms of the sheet's lowest plane lie from 1.15 to 2.12 Å over the contact's top plane, and the barriers are means over places that differ by up to 0.36 eV", "a bond in the sheet has changed by over 10%, so the barriers only say where the free sheet's edges would lie"]}, "run_times": ["starting structure from the learned potential PET-MAD, 2 runs (84 to 94 atoms): 140 to 153 s each on 16 vCPUs (AMD EPYC).", "r²SCAN+rVV10 relaxation in our DFT code, 2 runs (84 to 94 atoms): 827 to 1,662 s each on 16 vCPUs (AMD EPYC).", "r²SCAN+rVV10 single point in our DFT code, 2 runs (84 to 94 atoms): 124 to 134 s each on 60 vCPUs (AMD EPYC).", "r²SCAN+rVV10 single points on the whole and its two parts in our DFT code, 2 runs (84 to 94 atoms): 273 to 670 s each on 16 vCPUs (AMD EPYC).", "single point in r²SCAN+rVV10, in our DFT code, 2 runs (60 to 70 atoms): 108 to 149 s each on 16 vCPUs (Intel Xeon)."]}